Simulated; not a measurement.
{"formula": "NbCuZnGa", "space_group": "Pmmm", "property": "relaxed structure and formation energy", "method": {"name": "r²SCAN", "program": "dft", "known_error": "On alloys and other crystals with few anions or none in our tests, it missed measured formation enthalpies by 0.05 eV per atom and volumes by 1.5% on average. Its competing phases and elements may have used any of our builds. Put on one zero, their energies agreed within 0.13 meV per atom in nine of ten, but about one magnetic run in fifty ended in another state."}, "notes": ["A learned potential took the relaxation's first steps, and DFT finished it. No distortion of lower symmetry was looked for, except any that an order of spins or orbitals brings, so the crystal may be unstable against one.", "The hull is built from a list of measured and predicted phases of these elements, in the same method. Most of those were relaxed by a learned potential and then loosely by DFT, which in a few left the potential's cell as it was.", "In our tests the cohesive energies of 22 transition metals missed by 0.4 eV per atom on average, and a compound carries its elements' errors in proportion.", "The states at the Fermi level are averaged over about 0.1 eV.", "The formation energy is relative to bcc Nb, fcc Cu, hcp Zn and α-Ga.", "Our list of phases has no other structure of this formula, so none was compared."], "structure": {"cell": {"a": 3.784, "b": 3.839, "c": 3.999}, "sites": [["Nb", "1a", 0, 0, 0], ["Cu", "1g", 0, 0.5, 0.5], ["Zn", "1d", 0.5, 0, 0.5], ["Ga", "1f", 0.5, 0.5, 0]], "relaxed_in": "r²SCAN", "before_relaxation": {"source": "a calculated one from the Alexandria database", "space_group": "Pmmm", "cell": {"a": 3.821, "b": 3.875, "c": 4.049}, "sites": [["Nb", "1a", 0, 0, 0], ["Cu", "1g", 0, 0.5, 0.5], ["Zn", "1d", 0.5, 0, 0.5], ["Ga", "1f", 0.5, 0.5, 0]]}}, "values": {"formation_energy_eV_per_atom": -0.232, "energy_above_hull_meV_per_atom": 53, "cohesive_energy_eV_per_atom": 3.89, "band_gap_eV": 0.0, "states_at_fermi_level_per_eV_per_atom": 0.37, "unenhanced_sommerfeld_coefficient_mJ_per_K2_per_mol_of_atoms": 0.87, "density_g_per_cm3": 8.33, "volume_Å3_per_atom": 14.52, "magnetic_order": "none", "dimensions_of_bonding": 3, "is_polar": false, "nearest_neighbours_Å": {"Cu–Zn": 2.7, "Nb–Ga": 2.7}, "neighbours": {"Nb": "4 Ga at 2.70 Å, 4 Zn at 2.75 Å and 4 Cu at 2.77 Å [cuboctahedron]", "Cu": "4 Zn at 2.70 Å, 4 Ga at 2.75 Å and 4 Nb at 2.77 Å [cuboctahedron]", "Zn": "4 Cu at 2.70 Å, 4 Nb at 2.75 Å and 4 Ga at 2.77 Å [cuboctahedron]", "Ga": "4 Nb at 2.70 Å, 4 Cu at 2.75 Å and 4 Zn at 2.77 Å [cuboctahedron]"}, "shortest_distances_of_other_pairs_Å": {"Nb–Nb": 3.78, "Cu–Cu": 3.78, "Zn–Zn": 3.78, "Ga–Ga": 3.78}, "lowest_mixture_of_other_formulas": [{"formula": "NbCuGa", "space_group": "Cmcm", "share_of_atoms": 0.444, "formation_energy_eV_per_atom": -0.321, "structure_is_from": "our own calculations"}, {"formula": "Nb2Zn5Ga", "space_group": "I4/mmm", "share_of_atoms": 0.204, "formation_energy_eV_per_atom": -0.276, "structure_is_from": "our own calculations"}, {"formula": "Cu5Zn8", "space_group": "I-43m", "share_of_atoms": 0.199, "formation_energy_eV_per_atom": -0.126, "structure_is_from": "the Materials Project"}, {"formula": "Nb2CuGa3", "space_group": "Cmcm", "share_of_atoms": 0.153, "formation_energy_eV_per_atom": -0.398, "structure_is_from": "our own calculations"}], "energy_above_that_mixture_meV_per_atom": 53}, "notes_on_the_results": {"notes": ["No lower state came from starting with parallel or opposed spins."]}, "run_times": {"relaxation_and_ground_state": ["The learned potential PET-MAD, first guess at the structure, which DFT may not use (4 atoms): 11 s on 4 vCPUs (AMD EPYC).", "r²SCAN single point, 13 runs: from 7 s (4 atoms, 588 k-points, light settings) to 19 s (8 atoms, 320 k-points, spin-polarised, light settings) on 4 vCPUs (AMD EPYC), summing to 2.3 min.", "r²SCAN relaxation (4 atoms, 640 k-points, 5 steps): 16 s on 4 vCPUs (AMD EPYC).", "r²SCAN relaxation (4 atoms, 3,718 k-points, 5 steps): 16 s on 16 vCPUs (AMD EPYC).", "r²SCAN single point with band energies (4 atoms, 700 k-points, bands at 559 k-points): 13 s on 4 vCPUs (AMD EPYC).", "Together these used 16 vCPU-minutes."]}}